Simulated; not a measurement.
{"material": "amorphous Al₇₇Hf₂₃ oxide", "family": "amorphous high-κ oxides", "design": {"base": "Al", "second": "Hf", "second_percent": 23, "third": null, "third_percent": 0, "fourth": null, "fourth_percent": 0, "nitrogen": 0}, "nominal_atomic_percent": {"Al": 29.45, "Hf": 8.8, "O": 61.76}, "method": "One cell of this glass, which learned potentials quenched from the melt and DFT then relaxed. One cell's values scatter about the glass's. Springs kept the hot anions from pairing. So fast a quench leaves more disorder than a real glass has, and the composition may really crystallise or unmix. VASP then calculated the cells in r²SCAN+rVV10 at one k-point, without spin. A cell counts as relaxed if no force is over 0.15 eV/Å. A learned potential proposes how the ions follow a strain or a field, and directions in which it slides are pinned. That can leave one cell's modulus a fifth too high. The moduli are Voigt's averages, an upper bound. Neighbours are counted within 1.32 times the cation's usual distance to its three nearest anions, and their means are over the cations. The mean bond length averages each kind of bond's median. The formation energy is from the elements' crystals and molecules, whose runs had their own cutoff and k-meshes, with no correction. The electrons' responses are plain r²SCAN's. The spectrum is of independent electrons on a finer mesh, with the empty bands raised by HSE06's shift. Tauc's line is fitted where α is 30,000 to 200,000 per cm, and no gap is given where it ends well below the cells' lowest transitions. The index is at 633 nm, from ε∞ in a finite field, with that spectrum's dispersion.", "check_against_measurements": {"summary": "Against measurements on dense films and bulk glasses of oxides and oxynitrides, this method's mean error, and its root-mean-square error in a change, were: density 1% low and 5% (45 cases); Young's modulus 18% low and 21% (29 cases); index 1% high and 3% (34 cases); dielectric constant κ 3% low and 37% (76 cases); Tauc gap 13% low and 23% (31 cases, and 1 with no value). Over amorphous materials of all sorts, they were 1% high and 2% for 50 bond lengths, and 1% high and 13% for 53 coordination numbers. No formation energy or thermal conductivity was compared.", "properties": {"density": {"bar": "met", "least_change_taken_as_resolved": "12%"}, "Young's modulus": {"bar": "missed, with an error in a change of 21% (23% among films), against a bar of 11% and 64% for predicting no change", "least_change_taken_as_resolved": "26%"}, "refractive index": {"bar": "missed, with an error in a change of 4.1% among films, against a bar of 3.5% and 19% for predicting no change", "least_change_taken_as_resolved": "7%"}, "dielectric constant κ": {"bar": "missed, with an error in a change of 37% (45% among films), against a bar of 15% and 90% for predicting no change", "least_change_taken_as_resolved": "57%"}, "Tauc gap": {"bar": "missed, with an error in a change of 23%, against a bar of 9% and 39% for predicting no change", "least_change_taken_as_resolved": "26%"}, "mean bond length": {"bar": "missed, with an error in a change of 2.7% among films, against a bar of 2% and 22% for predicting no change", "least_change_taken_as_resolved": "4%"}, "mean coordination number": {"bar": "missed, with an error in a change of 13% (15% among films), against a bar of 10% and 69% for predicting no change", "least_change_taken_as_resolved": "17%"}}}, "atoms_in_the_cell": {"Al": 30, "Hf": 9, "O": 63}, "density_g_per_cm3": 5.076, "youngs_modulus_gpa": 137.093, "mean_coordination": 4.949, "mean_bond_length_angstrom": 1.898, "formation_energy_ev_per_atom": -3.327, "static_dielectric_constant": 12.554, "refractive_index": 1.81, "tauc_gap_ev": 5.891, "bulk_modulus_gpa": 106.844, "shear_modulus_gpa": 53.296, "electronic_dielectric_constant": 3.211, "hse06_gap_between_levels_at_gamma_ev": 5.69, "failures": [], "structure_from_the_learned_potential": {"cubic_cell_side_angstrom": 10.381, "positions_angstrom": {"Al": [[6.226, 7.069, 9.542], [3.919, 8.151, 8.949], [1.599, 3.379, 7.274], [1.728, 7.799, 7.263], [4.843, 3.386, 3.229], [0.418, 5.841, 6.013], [2.2, 0.573, 3.428], [6.862, 0.291, 6.962], [7.542, 2.564, 4.428], [9.191, 3.167, 0.931], [8.372, 7.361, 0.923], [3.284, 3.355, 0.562], [8.769, 7.824, 8.49], [6.725, 4.856, 7.045], [0.627, 1.264, 1.156], [5.191, 7.88, 6.514], [9.411, 9.429, 6.17], [9.884, 9.18, 2.966], [6.714, 4.68, 1.333], [0.506, 6.573, 2.309], [4.398, 9.496, 1.657], [8.845, 2.414, 7.194], [8.387, 7.284, 5.017], [9.244, 4.806, 3.474], [8.481, 4.889, 9.174], [6.884, 0.881, 2.287], [6.036, 5.623, 4.541], [0.915, 8.567, 10.207], [9.998, 1.709, 3.813], [5.45, 9.724, 4.494]], "Hf": [[2.726, 7.813, 4.094], [2.914, 0.626, 9.83], [1.06, 5.556, 9.6], [6.126, 2.427, 9.384], [4.078, 6.02, 1.496], [1.479, 0.606, 6.334], [2.138, 3.984, 3.938], [8.414, 0.007, 9.771], [4.737, 2.378, 6.333]], "O": [[8.729, 7.655, 6.73], [0.962, 7.048, 0.721], [0.622, 5.001, 3.084], [2.155, 4.267, 8.609], [8.448, 4.143, 7.499], [1.621, 7.045, 5.558], [0.93, 8.08, 3.09], [6.206, 2.355, 3.083], [5.605, 8.142, 8.237], [6.827, 0.918, 0.511], [1.341, 10.119, 0.432], [8.164, 4.073, 2.219], [5.513, 5.047, 2.9], [1.894, 2.2, 0.323], [6.817, 6.398, 0.84], [2.374, 9.864, 4.772], [1.572, 1.999, 4.317], [0.594, 6.332, 7.703], [9.397, 5.84, 4.97], [5.693, 6.151, 6.214], [8.342, 9.93, 7.616], [3.332, 0.394, 2.162], [4.243, 2.135, 9.991], [9.903, 8.99, 9.269], [10.005, 4.205, 10.069], [9.996, 0.633, 5.423], [2.566, 5.028, 0.641], [7.53, 1.726, 6.05], [0.247, 2.23, 7.33], [9.213, 6.496, 9.671], [4.921, 0.933, 5.027], [5.509, 1.041, 7.832], [9.083, 8.805, 4.491], [4.073, 3.679, 4.798], [8.28, 1.107, 3.337], [0.007, 2.631, 2.194], [7.542, 8.348, 9.818], [7.068, 6.87, 4.051], [2.091, 7.871, 9.088], [9.479, 1.431, 0.285], [5.841, 9.873, 2.727], [6.713, 4.077, 5.211], [5.656, 3.617, 7.761], [4.191, 9.488, 10.257], [9.152, 6.463, 2.281], [3.801, 7.942, 2.176], [4.575, 8.203, 4.758], [2.401, 0.145, 8.073], [0.657, 9.16, 6.816], [4.505, 6.855, 10.069], [7.053, 5.86, 8.53], [7.928, 1.7, 8.611], [8.963, 9.012, 1.467], [3.329, 3.213, 2.392], [3.491, 7.992, 7.152], [9.211, 3.231, 4.481], [1.329, 4.353, 5.811], [2.845, 2.242, 6.759], [6.394, 9.301, 5.93], [2.979, 5.888, 3.363], [0.487, 0.306, 2.802], [7.552, 3.749, 10.29], [5.091, 4.206, 0.664]]}}, "structure_relaxed_by_dft": {"cubic_cell_side_angstrom": 10.385, "positions_angstrom": {"Al": [[6.223, 7.076, 9.543], [3.914, 8.151, 8.947], [1.602, 3.368, 7.275], [1.727, 7.798, 7.255], [4.845, 3.375, 3.219], [0.424, 5.831, 6.009], [2.2, 0.568, 3.426], [6.851, 0.294, 6.964], [7.545, 2.558, 4.441], [9.207, 3.176, 0.928], [8.372, 7.375, 0.927], [3.262, 3.352, 0.545], [8.769, 7.837, 8.495], [6.732, 4.865, 7.054], [0.621, 1.257, 1.159], [5.192, 7.881, 6.516], [9.41, 9.438, 6.171], [9.879, 9.19, 2.97], [6.73, 4.687, 1.334], [0.508, 6.581, 2.31], [4.405, 9.494, 1.653], [8.841, 2.421, 7.217], [8.382, 7.286, 5.023], [9.25, 4.808, 3.476], [8.494, 4.902, 9.176], [6.893, 0.876, 2.296], [6.028, 5.612, 4.544], [0.915, 8.572, 10.207], [10.007, 1.711, 3.818], [5.454, 9.725, 4.501]], "Hf": [[2.724, 7.816, 4.089], [2.908, 0.622, 9.836], [1.072, 5.57, 9.597], [6.115, 2.457, 9.41], [4.091, 6.014, 1.502], [1.483, 0.603, 6.327], [2.139, 3.98, 3.932], [8.402, 0.016, 9.768], [4.752, 2.396, 6.341]], "O": [[8.73, 7.67, 6.734], [0.974, 7.052, 0.723], [0.625, 5.013, 3.091], [2.156, 4.252, 8.619], [8.457, 4.154, 7.502], [1.622, 7.039, 5.548], [0.926, 8.094, 3.089], [6.217, 2.351, 3.091], [5.603, 8.149, 8.241], [6.813, 0.925, 0.519], [1.339, 10.117, 0.441], [8.176, 4.08, 2.216], [5.522, 5.036, 2.895], [1.883, 2.193, 0.325], [6.819, 6.404, 0.84], [2.384, 9.859, 4.767], [1.576, 1.992, 4.318], [0.596, 6.33, 7.698], [9.401, 5.844, 4.97], [5.697, 6.149, 6.219], [8.339, 9.944, 7.622], [3.338, 0.385, 2.162], [4.221, 2.144, 9.974], [9.901, 9.004, 9.279], [10.016, 4.214, 10.068], [10.009, 0.627, 5.417], [2.575, 5.034, 0.628], [7.541, 1.728, 6.065], [0.242, 2.229, 7.331], [9.223, 6.51, 9.68], [4.955, 0.936, 5.049], [5.517, 1.059, 7.847], [9.084, 8.805, 4.494], [4.076, 3.684, 4.79], [8.289, 1.102, 3.347], [0.017, 2.635, 2.199], [7.539, 8.356, 9.824], [7.061, 6.865, 4.057], [2.082, 7.86, 9.086], [9.473, 1.43, 0.298], [5.841, 9.874, 2.735], [6.706, 4.067, 5.226], [5.665, 3.63, 7.774], [4.19, 9.487, 10.259], [9.158, 6.472, 2.279], [3.806, 7.94, 2.174], [4.57, 8.211, 4.767], [2.401, 0.131, 8.076], [0.659, 9.159, 6.808], [4.506, 6.855, 10.074], [7.061, 5.87, 8.537], [7.926, 1.719, 8.631], [8.947, 9.027, 1.476], [3.33, 3.223, 2.376], [3.491, 7.977, 7.153], [9.213, 3.232, 4.479], [1.338, 4.345, 5.81], [2.851, 2.236, 6.753], [6.396, 9.298, 5.939], [2.982, 5.885, 3.356], [0.486, 0.307, 2.804], [7.569, 3.764, 10.293], [5.12, 4.182, 0.651]]}}, "run_times": ["melt and quench on the learned potential PET-MAD-S 1.6 (with VASP's single points, to correct its pressure), 6 runs (102 atoms): 4,087 to 11,148 s each on 4 vCPUs (AMD EPYC, Intel Xeon).", "r²SCAN+rVV10 relaxation in VASP, 6 runs (102 atoms): 201 to 461 s each on 16 vCPUs (AMD EPYC, Intel Xeon).", "r²SCAN response to a field in VASP, 4 runs (102 atoms): 662 to 1,243 s each on 16 vCPUs (AMD EPYC).", "r²SCAN+rVV10 force constants in VASP, 4 runs (102 atoms): 458 to 693 s each on 16 vCPUs (AMD EPYC, Intel Xeon).", "r²SCAN+rVV10 elastic constants in VASP, 6 runs (102 atoms): 647 to 1,034 s each on 16 vCPUs (AMD EPYC, Intel Xeon).", "HSE06 levels in VASP, 4 runs (102 atoms): 118 to 156 s each on 16 vCPUs (AMD EPYC).", "r²SCAN optical spectrum in VASP, 4 runs (102 atoms): 335 to 755 s each on 16 vCPUs (AMD EPYC, Intel Xeon)."]}